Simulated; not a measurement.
{"formula": "MgS", "space_group": "Fm-3m", "property": "doping limits", "method": {"name": "r²SCAN supercells of the charged native defects, at one k-point, corrected for their size, and set against HSE06's band edges", "program": "VASP 6.6.1, with our DFT code for the band edges and the permittivity, and pydefect 0.10.1 for the correction", "known_error": "Where two crystals' limits differed by 0.75 eV or more, the one with the lower value had reached the higher measured carrier density in 26 of 26 p-type pairs, mostly against three oxides, and 36 of 47 n-type ones, and in wide gaps the limits can be too hopeful by 0.7 eV or more."}, "notes": ["The limits are from vacancies of Mg and S; interstitial Mg and S; the antisites S on Mg and Mg on S. Net charges are in brackets, with any spin. With its electrons paired, each is taken at its usual charges, or, if it has none, at growing charges of both signs, up to one that is too great for it, and beyond 4 only as far as its ions' full charges lead. Unpaired electrons are tried where one of those states has a level for them. A listed state needn't be the defect's stable one anywhere in the gap, and at a high charge may include carriers that the host traps beside it. The supercell has 54 atoms, and its images lie 11.0 Å apart. There, at one mean-value k-point, away from Γ, VASP relaxed 35 defect structures with PBEsol, and then, with r²SCAN, each defect's best at each charge that it held. A relaxation stops, often at its first step in the second functional, once it is predicted to gain under 4 meV more in the first or 8 meV in the second, and that gain is counted. One that runs out of steps may have up to 50 meV left. The size correction (after Kumagai and Oba) uses a static permittivity of 14.5.", "A limit is the Fermi level at which the first of these native defects costs nothing, and says nothing of whether a dopant dissolves or is shallow.", "The remaining notes are on the crystal's structure and ground state.", "The gap in r²SCAN is typically 20 to 30% too narrow, by our tests."], "caution": "The crystal's structure or ground state is in some doubt; see the notes after the results.", "structure": {"cell": {"a": 5.204}, "sites": [["Mg", "4a", 0, 0, 0], ["S", "4b", 0.5, 0.5, 0.5]], "relaxed_in": "r²SCAN", "starting_structure": "a measured one from the Crystallography Open Database"}, "values": {"host_band_gap_eV": 3.81, "p_type_limit_above_valence_band_eV": -0.02, "n_type_limit_below_conduction_band_eV": 0.07, "growth_for_these_limits": "the best for each doping"}, "ground_state": {"method": "r²SCAN", "program": "our DFT code", "energy_above_hull_meV_per_atom": 0, "magnetic_order": "none"}, "notes_on_the_results": {"notes": ["Aligned by the mean electrostatic potential, HSE06's valence-band top lies 0.43 eV below r²SCAN's, and its conduction-band bottom 0.06 eV below r²SCAN's, whose gap is 3.43 eV with the supercell's settings. The chemical potentials are bounded by the crystal's competing phases, calculated in our DFT code with r²SCAN at 0 K. Any lower form of its own formula is ignored.", "p-type limit: −0.02 eV, counted from the valence-band top into the gap, and so inside the band. Only with the Fermi level there would the S vacancy (2+) cost nothing. In a gap this wide, the error in that edge leaves it open whether p-type doping is hindered. This is in the growth that favours p-type doping most, with chemical potentials, counted from the elements at 0 K, of −3.35 eV for Mg and 0.00 eV for S, in equilibrium with elemental S.", "In that growth, with the Fermi level at the valence-band top, the formation energies, in the order in which the donors would pin it, are 0.03 eV for the S vacancy (2+), 0.41 eV for S on Mg (2+), 1.60 eV for interstitial Mg (2+), 3.32 eV for Mg on S (4+), 1.28 eV for S on Mg (+, spin 1/2), 3.92 eV for Mg on S (3+, spin 1/2), 2.12 eV for the S vacancy (+, spin 1/2), 5.19 eV for Mg on S (2+), 4.95 eV for interstitial Mg (+, spin 1/2) and 8.12 eV for Mg on S (+, spin 1/2). Around the S vacancy (2+), its 6 nearest Mg (at first 2.60 Å away) move about 0.25 Å outwards.", "n-type limit: 0.07 eV, counted from the conduction-band bottom into the gap. With the Fermi level there, the Mg vacancy (2−) costs nothing. The mean of this limit and that from DD-RSH-CAM's edge is too near zero to tell whether n-type doping is hindered. This is in the growth that favours n-type doping most, with chemical potentials, counted from the elements at 0 K, of 0.00 eV for Mg and −3.35 eV for S, in equilibrium with elemental Mg.", "In that growth, with the Fermi level at the conduction-band bottom, the formation energies, in the order in which the acceptors would pin it, are −0.15 eV for the Mg vacancy (2−), 2.73 eV for the S vacancy (2−), 6.89 eV for S on Mg (4−), 1.89 eV for the S vacancy (−, spin 1/2), 8.14 eV for Mg on S (4−), 6.52 eV for S on Mg (3−, spin 1/2), 6.64 eV for Mg on S (3−, spin 1/2), 5.30 eV for S on Mg (2−), 5.70 eV for Mg on S (2−), 6.79 eV for interstitial S (2−), 4.82 eV for Mg on S (−, spin 1/2), 6.77 eV for interstitial S (−, spin 1/2) and 7.20 eV for S on Mg (−, spin 1/2). Where a defect costs more at a greater charge, by these energies it never takes that charge with the Fermi level in the gap. Around the Mg vacancy (2−), its 6 nearest S (at first 2.60 Å away) move about 0.1 Å outwards.", "HSE06 often falls short in a gap this wide. DD-RSH-CAM, a hybrid whose exact exchange follows the crystal's screening in r²SCAN, puts the band edges 4.5 eV apart, by our DFT code and without spin–orbit coupling. With its edges in place of HSE06's, the same defects would give a p-type limit of 0.35 eV and an n-type limit of 0.36 eV. In our tests on four oxides and nitrides, published n-type limits lay within about 0.2 eV of DD-RSH-CAM's, and three p-type ones between the two hybrids'.", "S on Mg (4+) and S on Mg (3+) are left out, since each doesn't hold that charge here, and takes electrons from the valence band or from distant atoms. Whether a defect holds a charge was tested only in PBEsol or r²SCAN, so a state that is left out might be held with the Fermi level between r²SCAN's band edge and HSE06's. The p-type limit lies beyond r²SCAN's own band edge, so such a state could pin the Fermi level sooner.", "The remaining notes are on the crystal's structure and ground state.", "Learned potentials relaxed some other structures of this formula and put them higher, and DFT didn't calculate them, so one may still be lower."]}, "run_times": {"this_property": ["Our DFT code, r²SCAN single point (2 atoms, 6×6×6 k-mesh): 3 s on 4 vCPUs (Intel Xeon).", "Our DFT code, HSE06 single point with band energies (2 atoms, 5×5×5 k-mesh, bands at 3 k-points): 2 s on 16 vCPUs (AMD EPYC 9R45).", "Our DFT code, r²SCAN single point with band energies (2 atoms, 8×8×8 k-mesh, bands at 4 k-points): 6 s on 4 vCPUs (Intel Xeon).", "Our DFT code, r²SCAN DFPT Γ-point phonons, permittivity and Born charges with their ground state (2 atoms, 6×6×6 k-mesh, 6×6×6 k-mesh for the density and further k-points of its own for the field's response): 13 s on 4 vCPUs (Intel Xeon).", "pydefect, finite-size charge corrections, 58 runs: 2 to 3 s each on 4 vCPUs, summing to 2.3 min.", "Our DFT code, r²SCAN DFPT permittivity and Born charges with their ground state (2 atoms, 6×6×6 k-mesh, 6×6×6 k-mesh for the density and further k-points of its own for the field's response): 4 s on 4 vCPUs (Intel Xeon).", "Our DFT code, RPA@r²SCAN dielectric matrix at one q-point with its ground state (2 atoms, 16 k-points, 316 empty bands, 150 eV screening cutoff): 4 s on 4 vCPUs (Intel Xeon).", "Our DFT code, DD-RSH-CAM single point (2 atoms, 5×5×5 k-mesh): 1 s on 16 vCPUs (Intel Xeon 6975P-C).", "Our DFT code, DD-RSH-CAM's screened stand-in single point with band energies (2 atoms, 5×5×5 k-mesh, bands at 3 k-points): 4 s on 16 vCPUs (AMD EPYC 7R43).", "Its runs, timed or not, include those on the perfect crystal, and any on an element, but not those behind its hull of competing phases."]}}